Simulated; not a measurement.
{"step": "Ti(N(CH3)2)2Cl2* → Ti(CH3NCH2)(N(CH3)2)Cl2* + H*", "covered_by": "Cl*, 10 in the cell, or 7.3 a nm²", "face": "γ-TiAl(110)", "about": "Part of a network of reactions for the thermal atomic layer deposition of TiAl on itself. The slab was cut from the crystal at rev-vdW-DF2's lattice (a = 2.808, c = 4.064 Å), and is 8.4 Å thick, with its lowest 57% of atoms held and Al outermost. Its indices are those of the usual four-atom cell, whose a is √2 times that one. In rev-vdW-DF2 it had the lowest surface energy, by only 1 to 3%, of 8 endings of 5 low-index faces that aren't polar, each in its smallest cell, at chemical potentials midway between those of the film's equilibria with its two neighbouring solids. In rev-vdW-DF2's tests of this slab with Cl, CO and an adatom, a finer k-mesh than the energies' moved an energy of adsorption by up to 0.02 eV (1.3%), a wider cell (where the site was the same) by 0.02 eV (1.4%), and more held layers by 0.09 eV (6.0%), where the percentages are of those energies' mean size. The film is taken to be this form of the crystal, though it may grow in another, or be amorphous. The clean slab has no moment in rev-vdW-DF2, but r²SCAN+rVV10 has a magnetic state that is 5 meV an atom lower, which isn't used.", "method": "Plane-wave PAW DFT in our DFT code. rev-vdW-DF2 made the structures and vibrations, from starts that learned potentials proposed, and r²SCAN+rVV10, optB88-vdW and RPBE are single points on those structures. optB88-vdW is close kin to rev-vdW-DF2, so their agreement shows little. RPBE has no dispersion, so it binds large fragments too weakly, to the slab and to each other. A star marks what is adsorbed. Energies are electronic, with no zero-point energy unless they say so. PET-MAD ran with D3 dispersion. The slab is Al48Ti36, with its lowest 48 atoms held, in a cell of 1.37 nm² by 27.5 Å, with a dipole correction. Its k-mesh is 2×2 shifted for structures and 3×3 for energies, which are extrapolated from a Gaussian smearing of 0.2 eV. Each energy had a search for lower electronic states. rev-vdW-DF2's also tested for a magnet, and the other methods have spin only where it found one. In a bond or a structure the slab's atoms are marked (s) and the layer's (l), and z is from the slab's highest atom under the layer alone. Atoms count as bonded within 1.22 times the sum of their covalent radii plus 0.1 Å, and hollows of different stacking aren't told apart. Wavenumbers are with the slab held still, so by the reduced mass the stretch of a bond to one of its atoms is too low, by up to about half where that atom is much the lighter. The layer is held still too, so the stretch of a heavy atom's bond to one of its light atoms can be several times too low. The layer's copies are spectators, and whatever the equation names is added to them. Every structure has that same count, which stay whole on the slab but are arranged anew, and its energy is taken against the layer alone, as its own search arranged it, which needn't be the lowest way. What is added can squeeze the spectators into the rest of a small cell, which can cost more than on a wide face at this coverage. Only a metal atom that is added, bare or in a complex, may bond to spectators, and not if one of its ligands is their like. Any other bond to one counts as another species, and so as another step. Whether such a layer would form, or last at a process's temperature, isn't tested here. Each reactant and product is at its lowest found, in a cell of its own with the whole layer. But Ti(N(CH3)2)2Cl2* was sought by landing the free molecule, so a lower form may lie behind a barrier. A path may pass through such a form, and the values still count from the given one.", "the_layer_alone_in_rev-vdW-DF2": {"copies_by_their_bonds": {"Cl to 2 Al": 5, "Cl to 1 Al and 2 Ti": 3, "Cl to 1 Al": 2}, "it_rebuilds_the_face": "It moves atoms of the slab by up to about 1.5 Å."}, "search": "The learned potential PET-MAD began 18 scans and 40 guesses with the bonds half made, tried tops in 112 further arrangements of the spectators, and refined the lowest. DFT tried 2 of its lowest paths, and a lower one may exist. Moves between sites, of the spectators too, are taken to be faster than the step.", "known_errors": ["Against 15 barriers of small molecules on Ru, Rh, Ir and NiAl, derived from measurements (three are those of functionals that match molecular beams, one of them RPBE), the mean absolute error was 0.41 eV (46% of the mean size) in rev-vdW-DF2, 0.50 (55%) in r²SCAN+rVV10, 0.35 (39%) in optB88-vdW and 0.16 (18%) in RPBE. On average rev-vdW-DF2 put the 7 from the gas 0.56 eV (77%) too low, the 5 splittings on the surface 0.29 eV (31%) too low and the 3 recombinations 0.28 eV (22%) too high. In rev-vdW-DF2, 29 differences between them of over 0.2 eV (0.87 on average) were 58% off, and 86% had the right sign. So rev-vdW-DF2 missed our pass mark (0.2 eV and 25%, with differences under 50% off and 85% right in sign). RPBE met it. Trends between faces are barely tested. No measured case had a halogen, a precursor or a large ligand, or was on Mo or a silicide.", "In all 26 whole reactions that were checked against tabulated enthalpies (of metal halides, carbonyls and RuO₄), all four methods put the way from the gaseous precursor to the film too far uphill, by a mean 1.6 to 1.9 eV a molecule (47% to 57% of the mean size). Their spread doesn't show this error, and how it's shared among the steps is unknown.", "That check is of clean faces. Among spectators only two values were checked, water's binding among O on Ru and CO's barrier to burning among O on Rh (with 0.44 of a layer, against the measured 0.5), and the mean absolute error was 0.18 eV (20% of the mean size) in rev-vdW-DF2, 0.33 (37%) in r²SCAN+rVV10, 0.18 (21%) in optB88-vdW and 0.27 (30%) in RPBE. These are too few for a pass.", "A lower arrangement may exist. A fragment that is no step's reactant has seldom had such a start.", "Of 161 random states and tops on covered faces, a search twice as long from another seed found one lower by over 0.1 eV for 29 (18%), by 1.12 eV at most, and only a higher one for 25. It found one for 1 of the 2 that had none.", "In 14 random cases with no spin in the narrower cells, VASP's r²SCAN+rVV10 gave the saddles' heights over their two ends within 0.008 eV of this program's on average (1.0% of their mean size), and 0.04 eV at worst."], "outcome": "The top is a saddle that was converged on DFT's forces, with a negative curvature along its mode. DFT relaxations from its two sides gave the structures before and after it. Those could stop at 0.05 eV/Å, so either may be a shelf and no true minimum.", "top_above_the_reactants_eV": {"covered": {"optB88-vdW": 1.13}, "clean": {"rev-vdW-DF2": 1.35, "r²SCAN+rVV10": 1.41, "optB88-vdW": 1.42, "RPBE": 1.48}}, "top_above_the_free_molecule_eV": {"covered": {"r²SCAN+rVV10": -0.1, "optB88-vdW": 0.01, "RPBE": 2.95, "signs": "differ"}, "clean": {"rev-vdW-DF2": -0.97, "r²SCAN+rVV10": -1.1, "optB88-vdW": -0.99, "RPBE": 1.05}}, "rise_of_the_top_from_the_clean_face_eV": {"r²SCAN+rVV10": 1.0, "optB88-vdW": 0.99, "RPBE": 1.9, "signs": "agree"}, "rates": {"about": "By transition-state theory, at kT/h over the highest in free energy of the top and the two sides, with no tunnelling, diffusion or count of equivalent paths. Where two fragments meet, a constant is per site, and is to be multiplied by both coverages. The adsorbate's atoms vibrate harmonically on a rigid slab, with imaginary modes and those under 50 cm⁻¹ raised to that, which understates the entropy of what is loosely bound. They leave out the layer's own vibrations and the entropy of its arrangements. The products apart have no energy here, so no rise to them is counted.", "°C": [200, 300, 400], "forward": {"rev-vdW-DF2_zero_point_change_to_the_top_eV": -0.11, "rev-vdW-DF2_prefactor_over_the_top_at_300_°C_per_s": "2.3e+09", "log10_rate_constant_per_s": {"rev-vdW-DF2": [0.5, 2.0, 3.1], "r²SCAN+rVV10": [1.7, 3.0, 3.9], "optB88-vdW": [-1.5, 0.3, 1.6], "RPBE": [-18.8, -14.0, -10.5], "range": [20.5, 17.0, 14.4], "range_without_RPBE": [3.2, 2.7, 2.3]}}, "from_the_gas": {"about": "Of an ideal gas that is trapped at every collision, and then either leaves or takes this step, on 15 sites a nm². It assumes a free way to where the path begins, which may be a ready hole in the layer, so the real chance may be orders of magnitude lower.", "collisions_per_site_and_s_at_10_Pa": [5600.0, 5100.0, 4700.0], "log10_chance_per_collision_if_the_way_in_is_free": {"rev-vdW-DF2": [-8.4, -8.3, -8.2], "r²SCAN+rVV10": [-6.7, -7.0, -7.1], "optB88-vdW": [-7.9, -7.9, -7.9], "RPBE": [-39.2, -33.8, -29.9], "range": [32.5, 26.8, 22.8], "range_without_RPBE": [1.7, 1.3, 1.1]}}}, "in_rev-vdW-DF2": {"apart": {"Ti(N(CH3)2)2Cl2*": "Cl to 1 Al"}, "along_the_path": {"before": {"eV_against_the_top_on_the_structures_mesh": -0.51, "parting_C11–H12_Å": 1.13, "bonded": "Ti to 3 Al; N to 1 Al; Cl to 1 Al (×2)"}, "top": {"eV_against_the_top_on_the_structures_mesh": 0.0, "parting_C11–H12_Å": 1.54, "bonded": "Ti to 2 Al; H to 1 Al; N to 1 Al; Cl to 1 Al (×2)"}, "after": {"eV_against_the_top_on_the_structures_mesh": -0.67, "parting_C11–H12_Å": 2.56, "bonded": "Ti to 2 Al; H to 1 Al; N to 1 Al; Cl to 1 Al (×2)"}}, "at_the_top": {"bonds_to_the_slab_Å": {"Ti1–Al(s)": [3.1, 3.26], "H12–Al(s)": [1.96], "N15–Al(s)": [2.0], "Cl20–Al(s)": [2.29], "Cl21–Al(s)": [2.28]}, "own_bonds_Å": {"Ti1–C2": 2.52, "Ti1–N6": 1.87, "C2–N6": 1.45, "N6–C7": 1.44, "Ti1–C11": 2.21, "Ti1–H12": 1.83, "Ti1–N15": 2.11, "C11–N15": 1.42, "N15–C16": 1.48, "Ti1–Cl20": 2.45, "Ti1–Cl21": 2.54}, "bader_charge_e": -1.31, "bader_charges_e": {"Ti1": 1.68, "C2": 0.3, "N6": -1.07, "C7": 0.36, "C11": 0.16, "N15": -1.37, "C16": 0.31, "Cl20": -0.75, "Cl21": -0.78}, "work_function_eV": {"the_layer_alone": 5.27, "with_it": 4.43}, "wavenumbers_cm-1": "1043i 51 82 85 91 99 116 142 149 166 183 192 203 219 241 246 261 271 289 306 324 347 364 411 472 515 562 747 900 904 993 1039 1041 1043 1083 1093 1105 1154 1173 1176 1236 1367 1381 1392 1408 1419 1429 1431 1436 1444 1468 1551 2767 2884 2898 2925 2925 2948 2953 2986 3022 3028 3028", "to_the_nearest_spectators_Å": ["H5–Cl(l) 2.50", "H13–Cl(l) 2.61", "H13–Cl(l) 2.89"], "structure_Å": "Ti1 0.00 0.00 1.88; C2 0.56 -1.40 3.90; H3 -0.10 -2.16 4.35; H4 1.50 -1.32 4.48; H5 0.87 -1.81 2.91; N6 -0.10 -0.12 3.74; C7 -0.79 0.40 4.90; H8 -1.58 -0.31 5.23; H9 -1.25 1.36 4.67; H10 -0.09 0.53 5.74; C11 2.13 0.59 1.98; H12 1.58 -0.64 1.22; H13 3.04 0.38 1.42; H14 2.34 0.62 3.06; N15 1.29 1.63 1.49; C16 1.19 2.82 2.36; H17 1.06 2.51 3.41; H18 2.11 3.42 2.28; H19 0.33 3.43 2.07; Cl20 -1.84 1.62 2.00; Cl21 -1.90 -1.68 1.79; Al(s) 1.38 -1.06 -0.69; Al(s) 1.29 1.81 -0.50; Al(s) -1.93 1.76 -0.28; Al(s) -2.13 -1.12 -0.40; Cl(l) 2.57 -3.39 1.98; Cl(l) 5.14 -1.11 1.86; Cl(l) 4.92 2.55 1.79"}}, "notes": ["Ti(N(CH3)2)2Cl2* is bound differently on the clean face (Ti to 4 Al and 1 Ti; N to 1 Al (×2); Cl to 1 Al (×2)), so the two faces' values are of unlike states.", "The two faces' tops are bound in unlike ways, so their difference includes a change of path.", "In RPBE the reactant lies above the free molecule at this structure, so barriers and rates from that state mean little there."], "doubts": ["The barrier to getting through the layer from the gas has no estimate here, and may be what limits this step.", "Some of these results are doubtful; see the notes after them."], "notes_on_the_results": {"doubts": ["Ti(N(CH3)2)2Cl2*, with the layer, moves an atom of the slab by about 1.85 Å, so it doesn't simply lie on the face as that was cut.", "The top, with the layer, moves an atom of the slab by about 1.2 Å, so it doesn't simply lie on the face as that was cut.", "The layer itself may not last. In rev-vdW-DF2 a structure of it in which one of the slab's atoms left its site lay 0.28 eV lower, and was set aside."]}, "run_times": ["a search for a fragment's layers with the learned potential PET-MAD (108 atoms): 5,760 s on 16 vCPUs (AMD EPYC).", "anneals by molecular dynamics, and relaxations with a learned potential, and not DFT (94 atoms): 125 s on one shared H100.", "relaxations with a learned potential, and not DFT (94 atoms): 2 s on one shared H100.", "rev-vdW-DF2 relaxation of a slab in our DFT code, 5 runs (94 atoms): 84 to 326 s each on 16 vCPUs (AMD EPYC, Intel Xeon).", "rev-vdW-DF2 single point on a slab in our DFT code, with a search for lower electronic states, 4 runs (94 to 115 atoms): 35 to 430 s each on 16 vCPUs (AMD EPYC, Intel Xeon).", "a search for a fragment's poses with the learned potential PET-MAD (105 atoms): 1,780 s on 16 vCPUs (AMD EPYC).", "a search for a step's saddles with the learned potential PET-MAD, 2 runs (105 to 115 atoms): 1,109 to 3,254 s each on 16 vCPUs (AMD EPYC).", "a search for a fragment's poses among spectators with the learned potential PET-MAD (115 atoms): 2,141 s on 16 vCPUs (AMD EPYC).", "rev-vdW-DF2 search for a saddle and its ends in our DFT code, with the learned potential PET-MAD choosing the steps (115 atoms): 1,143 s on 16 vCPUs (AMD EPYC).", "r²SCAN+rVV10 single point on a slab in our DFT code, with a search for lower electronic states, 2 runs (94 to 115 atoms): 369 to 816 s each on 16 vCPUs (Intel Xeon).", "optB88-vdW single point on a slab in our DFT code, with a search for lower electronic states, 2 runs (94 to 115 atoms): 68 to 175 s each on 16 vCPUs (AMD EPYC, Intel Xeon).", "RPBE single point on a slab in our DFT code, with a search for lower electronic states, 2 runs (94 to 115 atoms): 83 to 95 s each on 16 vCPUs (Intel Xeon).", "rev-vdW-DF2 force constants of an adsorbate by finite differences in our DFT code, 4 runs (115 atoms): 471 to 1,758 s each on 16 vCPUs (AMD EPYC, Intel Xeon)."]}